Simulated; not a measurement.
{"formula": "CaLaCuFeO6", "space_group": "Pc", "property": "magnetic moments under pressure", "method": {"name": "r²SCAN+U (U = 2.5 eV on Fe), from cells of slightly less and more volume with the shape and atoms relaxed, at 0 K", "program": "dft", "known_error": "In our tests of r²SCAN on three strongly magnetic metals, the net moment's fall with pressure was within 12% of the measured one in two of them, but three times too small in YFe₂, and in 29 crystals whose d ln m/d ln V was 1 or more, another meta-GGA found no magnetic order in half, and typically differed by a factor of two in the rest."}, "notes": ["The remaining notes are on the crystal's structure and ground state.", "r²SCAN binds monovalent Cu in oxides too weakly against divalent Cu and the metal, by about 0.1 eV for each Cu atom in our test against measurement. So it makes Cu₂O unstable against CuO and Cu, though the real one is stable.", "r²SCAN+U can choose the wrong magnetic order, or give one to a crystal that really has none."], "caution": "The crystal's structure or ground state is in some doubt; see the notes after the results.", "structure": {"cell": {"a": 5.459, "b": 5.45, "c": 9.285, "beta": 125.95}, "sites": [["Ca", "2a", 0, 0.2121, 0], ["La", "2a", 0.4902, 0.2716, 0.5005], ["Cu", "2a", 0.7426, 0.252, 0.2497], ["Fe", "2a", 0.2436, 0.2508, 0.7508], ["O", "2a", 0.0537, 0.0198, 0.2817], ["O", "2a", 0.4169, 0.4735, 0.2124], ["O", "2a", 0.4815, 0.0284, 0.7199], ["O", "2a", 0.5649, 0.2605, -0.002], ["O", "2a", 0.9346, 0.235, 0.5027], ["O", "2a", 1.0045, 0.4633, 0.7881]], "relaxed_in": "r²SCAN+U (U = 2.5 eV on Fe)", "starting_structure": "a calculated one from the Materials Project"}, "values": {"log_moment_slope_with_log_volume": 0.46, "hydrostatic_bulk_modulus_GPa": 164}, "ground_state": {"method": "r²SCAN+U", "program": "dft", "energy_above_hull_meV_per_atom": 49, "magnetic_order": "antiferromagnetic", "kind_of_order_is_decided_in_this_method": false}, "notes_on_the_results": {"notes": ["With 2% less and more volume (steps of 0.02 in ln V), and the shape and atoms relaxed, in the same magnetic order, the pressure changes by +3.45 and −3.12 GPa, which is a bulk modulus of 164 GPa. Each 1% of volume changes a by 0.27%, b by 0.41% and c by 0.30%, and the angles too.", "The integral of the spin density's size, which is 0.52 μB per atom, changes by −0.94% when squeezed and by +0.92% when stretched, so d ln m/d ln V is 0.46.", "The remaining notes are on the crystal's structure and ground state.", "The magnetic order is undecided, since the lowest states are too close to rank with confidence.", "Against the structure on which the magnetic orders were first compared, the lowest one's relaxation strains the crystal by up to 1.7%.", "The crystal comes out as a metal with its U, which suits insulators: a U favours moments, and an order of charges or orbitals that would open a gap can be missed."]}, "run_times": {"this_property": ["r²SCAN+U relaxation in a fixed cell, 9 runs (20 atoms, 392 k-points, spin-polarised): from 2.6 min (2 steps) to 4.6 min (4 steps) on 16 vCPUs (AMD EPYC), summing to 33 min."]}}